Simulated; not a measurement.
{"formula": "Ba2V2OSe2F2", "space_group": "I4/mmm", "property": "relaxed structure and formation energy", "method": {"name": "r²SCAN", "program": "dft", "known_error": "On oxides and halides in our tests, it missed measured formation enthalpies by 0.07 eV per atom and volumes by 1% on average. Its competing phases and elements may have used any of our builds. Put on one zero, their energies agreed within 0.13 meV per atom in nine of ten, but about one magnetic run in fifty ended in another state."}, "notes": ["A learned potential took the relaxation's first steps, and DFT finished it. No distortion of lower symmetry was looked for, except any that an order of spins or orbitals brings, so the crystal may be unstable against one.", "The hull is built from a list of measured and predicted phases of these elements, in the same method. Most of those were relaxed by a learned potential and then loosely by DFT, which in a few left the potential's cell as it was.", "In our tests the cohesive energies of 22 transition metals missed by 0.4 eV per atom on average, and a compound carries its elements' errors in proportion.", "Our list of phases has no other structure of this formula, so none was compared.", "r²SCAN can choose the wrong magnetic order, or give one to a crystal that really has none."], "caution": "Some of these results are doubtful; see the notes after them.", "structure": {"cell": {"a": 4.222, "c": 19.277}, "sites": [["Ba", "4e", 0, 0, 0.1686], ["V", "4c", 0, 0.5, 0], ["O", "2a", 0, 0, 0], ["Se", "4e", 0, 0, 0.4113], ["F", "4d", 0, 0.5, 0.25]], "relaxed_in": "r²SCAN", "before_relaxation": {"source": "a calculated one from the Open Quantum Materials Database", "space_group": "I4/mmm", "cell": {"a": 4.297, "c": 19.005}, "sites": [["Ba", "4e", 0, 0, 0.1686], ["V", "4c", 0, 0.5, 0], ["O", "2a", 0, 0, 0], ["Se", "4e", 0, 0, 0.4075], ["F", "4d", 0, 0.5, 0.25]]}}, "values": {"formation_energy_eV_per_atom": -2.662, "energy_above_hull_meV_per_atom": 2, "cohesive_energy_eV_per_atom": 5.23, "band_gap_eV": 0.53, "gap_is_direct": false, "least_direct_gap_eV": 1.22, "density_g_per_cm3": 5.69, "volume_Å3_per_atom": 19.09, "magnetic_order": "antiferromagnetic", "kind_of_order_is_decided_in_this_method": true, "net_moment_μB_per_formula_unit": 0.0, "dimensions_of_bonding": 3, "is_polar": false, "nearest_neighbours_Å": {"V–O": 2.11, "Ba–F": 2.63, "V–Se": 2.72}, "neighbours": {"Ba": "4 F at 2.63 Å, 1 O at 3.25 Å and 4 Se at 3.36 Å", "V": "2 O at 2.11 Å (180° apart), 4 Se at 2.72 Å and 4 V at 2.99 Å [VO₂Se₄ octahedron, angles 78 to 102°]", "O": "4 V at 2.11 Å and 2 Ba at 3.25 Å", "Se": "4 V at 2.72 Å and 4 Ba at 3.36 Å", "F": "4 Ba at 2.63 Å"}, "shortest_distances_of_other_pairs_Å": {"Ba–V": 3.88}, "lowest_mixture_of_other_formulas": [{"formula": "BaF2", "space_group": "Fm-3m", "share_of_atoms": 0.333, "formation_energy_eV_per_atom": -4.183, "structure_is_from": "the Materials Project"}, {"formula": "BaSe", "space_group": "Fm-3m", "share_of_atoms": 0.222, "formation_energy_eV_per_atom": -2.389, "structure_is_from": "the Materials Project"}, {"formula": "VSe", "space_group": "P6_3/mmc", "share_of_atoms": 0.222, "formation_energy_eV_per_atom": -1.059, "structure_is_from": "the Materials Project"}, {"formula": "V5O6", "space_group": "C2/m", "share_of_atoms": 0.181, "formation_energy_eV_per_atom": -2.462, "structure_is_from": "our own calculations"}, {"formula": "V7O3", "space_group": "C2/m", "share_of_atoms": 0.041, "formation_energy_eV_per_atom": -1.389, "structure_is_from": "the Materials Project"}], "energy_above_that_mixture_meV_per_atom": 2}, "notes_on_the_results": {"notes": ["Through its 1 O, 4 Se and 4 F, Ba shares faces with 4 Ba and 4 V, edges with 4 Ba, and corners with 5 Ba and 8 V. Through its 2 O and 4 Se, V shares faces with 4 Ba and 4 V, edges with 2 V, and corners with 8 Ba and 2 V (V–O–V 180°).", "The formation energy is relative to bcc Ba, bcc V, O₂ molecules, trigonal Se and F₂ molecules.", "The band gap is indirect, from the zone-boundary point k = (0.5, 0, 0.5) to the zone-boundary point k = (0, 0, 1). The least direct gap lies at a point near k = (0.5, 0.23, 0.42). Here k is in the reciprocal axes of the conventional cell.", "Without a U, the gap in r²SCAN of a compound with moments on an open d shell can be several times too narrow."]}, "run_times": {"relaxation_and_ground_state": ["The learned potential PET-OMat, first guess at the structure, which DFT may not use (9 atoms): 9 s on 4 vCPUs (AMD EPYC).", "r²SCAN single point, 13 runs: from 8 s (9 atoms, 100 k-points, light settings) to 27 s (9 atoms, 243 k-points, spin-polarised) on 4 vCPUs (AMD EPYC), summing to 4.0 min.", "r²SCAN single point, 3 runs (spin-polarised, light settings): from 12 s (18 atoms, 100 k-points) to 30 s (36 atoms, 50 k-points) on 16 vCPUs, summing to 58 s.", "r²SCAN relaxation (9 atoms, 100 k-points, spin-polarised, 6 steps): 34 s on 4 vCPUs (AMD EPYC).", "r²SCAN relaxation, 2 runs (spin-polarised): 14 s (9 atoms, 100 k-points, 7 steps) and 30 s (36 atoms, 32 k-points, 5 steps) on 16 vCPUs (AMD EPYC).", "r²SCAN single point with band energies, 2 runs (9 atoms, 243 k-points, spin-polarised): 15 s (bands at 164 k-points) and 15 s (bands at 83 k-points) on 16 vCPUs (AMD EPYC).", "Together these used 54 vCPU-minutes."]}}